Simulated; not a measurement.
{"formula": "Sc3Mg2In", "space_group": "P4/mmm", "property": "orbital make-up of the electronic states", "method": {"name": "r²SCAN, with Löwdin's projections of the states", "program": "our DFT code", "known_error": "In our tests on 61 crystals, our DFT code and VASP agreed within 0.05 eV on a centre and 1 point on a share nine times in ten, but another choice of orbitals often changes a share by 10 to 60% of itself, and typically moves a centre by 0.1 eV, or by 0.3 for an early metal's d and 0.7 for a metal's p."}, "notes": ["Our DFT code projects the states on free atoms' orbitals, made orthogonal by Löwdin's method, and our own script averages over energy, so counts and shares are approximate.", "A shell's centre is the mean energy of the middle 80% of its filled states, over all its element's atoms, and its marks are the means around their 10% and 90% points. Its count includes its share of the bonds, so a formally empty shell has one too.", "Energies are from the Fermi level, and states are counted down to −17 eV. A shell may have gaps between its marks, so its centre is a mean and needn't be a level. Weight in a distant band can pull a mark far out, and the centre too.", "Densities of states are of both spins, and are converged to about 5%, except beside narrow peaks and in dips. Those at the Fermi level are averaged over about 0.1 eV, so beside a steep edge they take in its tail.", "The rest of the states lies in shells that aren't named, such as most elements' outer s, or in no orbital, as between the atoms. Most metals' empty p shells aren't projected on, so their neighbours' counts and shares take in part of that weight.", "The d shell of Sc is wide enough to take in part of the neighbours' states, so its weight in the filled states and at the Fermi level can be too high.", "These states are calculated without spin–orbit coupling, which would split In 5p."], "caution": "The crystal's structure or ground state is in some doubt; see the notes after the results.", "structure": {"cell": {"a": 3.616, "c": 10.489}, "sites": [["Sc", "1a", 0, 0, 0], ["Sc", "2g", 0, 0, 0.3353], ["Mg", "2h", 0.5, 0.5, 0.1664], ["In", "1d", 0.5, 0.5, 0.5]], "relaxed_in": "r²SCAN", "starting_structure": "a calculated one from the Alexandria database"}, "values": {"filled_shells": {"Sc 3d": {"electrons_per_atom": 2.0, "centre_eV": -1.07, "lower_mark_eV": -3.2, "upper_mark_eV": -0.1}, "In 5s": {"electrons_per_atom": 1.3, "centre_eV": -5.82, "lower_mark_eV": -7.6, "upper_mark_eV": -2.8}, "In 5p": {"electrons_per_atom": 2.7, "centre_eV": -2.27, "lower_mark_eV": -5.2, "upper_mark_eV": -0.7}}, "states_at_the_fermi_level_per_eV_per_atom": 0.82, "mean_states_per_eV_per_atom_in_ranges_from_the_fermi_level": {"−1.5 to 0 eV": 0.77, "−0.3 to 0 eV": 0.95, "0 to 0.3 eV": 0.78, "0 to 1.5 eV": 0.93}, "shares_at_the_fermi_level_percent": {"Sc 3d": 78, "In 5p": 5, "the rest": 16}, "states_at_the_fermi_level_per_eV_per_atom_of_its_element": {"Sc 3d": 1.29, "In 5s": 0.014, "In 5p": 0.25}}, "ground_state": {"method": "r²SCAN", "program": "our DFT code", "energy_above_hull_meV_per_atom": 32, "magnetic_order": "antiferromagnetic", "kind_of_order_is_decided_in_this_method": false}, "notes_on_the_results": {"notes": ["Within 1.5 eV of the Fermi level the density of states, per eV and atom and averaged over about 0.1 eV, is highest (1.48) at the upper end of that range. Within 1.5 eV of the Fermi level it is lowest (0.45) at +0.40 eV.", "The remaining notes are on the crystal's structure and ground state.", "Another structure of this formula, one built by analogy with a form of Sc₃Cd₂In, in space group P-3m1, lies 26 meV per atom below the crystal.", "The magnetic order is undecided, since the lowest states are too close to rank with confidence. DFT often gives a metal weak moments that the real one lacks, so this one's may not be real.", "In its magnetic order, a distortion strains the crystal by up to 1.2%, which is averaged out in the structure that is given."]}, "run_times": {"this_property": ["Our DFT code, r²SCAN single point with density of states (12 atoms, 200 k-points, 1,134-point k-mesh for the density of states, spin-polarised): 63 s on 16 vCPUs (Intel Xeon)."]}}